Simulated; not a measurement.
{"formula": "AcMn3Ga4O12", "space_group": "Im-3", "property": "electric field gradients and quadrupole couplings", "method": {"name": "r²SCAN+U (U = 1.7 eV on Mn)", "program": "dft", "known_error": "In our tests on 74 crystals, none a known magnet or with a U, 83 quadrupole couplings lay typically 10% from the measured ones, but small ones can be far off, and in four salts with nearly degenerate d orbitals Fe's Mössbauer splittings were mostly 1.6 to 3 times too large."}, "notes": ["The gradients are for atoms at rest. Vzz is the tensor's principal value of largest size. A coupling is the size of eQVzz/h, for the isotope's tabulated quadrupole moment Q (Stone, IAEA, INDC(NDS)-0833, 2021).", "The gradients are those of the magnetic state, whose order, uneven filling of the orbitals or slight distortion can give a site a gradient or an asymmetry that the structure's symmetry forbids. Where it makes a site's atoms differ, the largest is given. An NQR line leaves out the hyperfine field of that order, which would split it.", "The values leave out spin–orbit coupling.", "The remaining notes are on the crystal's structure and ground state.", "In our tests on oxides, the gap in r²SCAN with a U missed measured ones by 0.5 eV on average, and was about as often too wide as too narrow.", "r²SCAN+U can choose the wrong magnetic order, or give one to a crystal that really has none."], "caution": "The crystal's structure or ground state is in some doubt; see the notes after the results.", "values": {"sites": {"Mn": {"Vzz_1e21_V_per_m2": 9.03, "asymmetry": 0.2, "isotope": "55Mn", "quadrupole_coupling_size_MHz": 72.0, "highest_NQR_line_MHz": 21.4}, "Ga": {"Vzz_1e21_V_per_m2": 0.44, "asymmetry": 0.0, "Vzz_axis": "along ⟨111⟩", "isotope": "69Ga", "quadrupole_coupling_size_MHz": 1.82, "highest_NQR_line_MHz": 0.909}, "Ac": {"Vzz_1e21_V_per_m2": 0.0}, "O": {"Vzz_1e21_V_per_m2": -7.07, "asymmetry": 0.22, "isotope": "17O", "quadrupole_coupling_size_MHz": 4.37, "highest_NQR_line_MHz": 1.3}}}, "structure": {"cell": {"a": 7.456}, "sites": [["Mn", "6b", 0, 0.5, 0.5], ["Ga", "8c", 0.25, 0.25, 0.25], ["Ac", "2a", 0, 0, 0], ["O", "24g", 0, 0.1781, 0.3119]], "relaxed_in": "r²SCAN+U (U = 1.7 eV on Mn)", "starting_structure": "a calculated one from the Alexandria database"}, "ground_state": {"method": "r²SCAN+U", "program": "dft", "energy_above_hull_meV_per_atom": 23, "magnetic_order": "antiferromagnetic"}, "notes_on_the_results": {"notes": ["Among the atoms of Ga, Vzz lies along 4 different directions.", "By Löwdin's projections, Ga's p orbital along the axis of Vzz holds 0.46 electrons, and the two across it 0.46 each on average. These counts move charge from anions to cations, so they compare only between sites with like neighbours, and to about 0.03 electron. In our tests an imbalance of under 0.2 electron followed the gradient poorly.", "The remaining notes are on the crystal's structure and ground state.", "The electrons with a U may settle in several states, and this is the lowest that a search found in this cell."]}, "run_times": {"this_property": ["r²SCAN+U single point with electric field gradients (40 atoms, 108 k-points, spin-polarised): 24 s on 16 vCPUs (Intel Xeon).", "r²SCAN+U single point (40 atoms, 108 k-points, spin-polarised): 64 s on 16 vCPUs (Intel Xeon).", "Together these used 23 vCPU-minutes."]}}